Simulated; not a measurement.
{"formula": "Cu5Au6Sb", "space_group": "P2/m", "property": "electric field gradients and quadrupole couplings", "method": {"name": "r²SCAN", "program": "dft", "known_error": "These runs use's own PAW data, which differ from the ground state's."}, "notes": ["The gradients are for atoms at rest. Vzz is the tensor's principal value of largest size. A coupling is the size of eQVzz/h, for the isotope's tabulated quadrupole moment Q (Stone, IAEA, INDC(NDS)-0833, 2021). A site's number counts its element's sites in the structure's order.", "Spin–orbit coupling is left out, which can move the gradients at and beside Au and Sb. In our tests it moved some heavy elements' by next to nothing, and Bi's in Bi₂Se₃ by over half."], "caution": "Some of these results are doubtful; see the notes after them.", "values": {"sites": {"Cu1": {"Vzz_1e21_V_per_m2": -1.88, "asymmetry": 0.65, "isotope": "63Cu", "quadrupole_coupling_size_MHz": 10.0, "highest_NQR_line_MHz": 5.35}, "Cu2": {"Vzz_1e21_V_per_m2": -0.54, "asymmetry": 0.56, "isotope": "63Cu", "quadrupole_coupling_size_MHz": 2.87, "highest_NQR_line_MHz": 1.51}, "Cu3": {"Vzz_1e21_V_per_m2": -1.36, "asymmetry": 0.4, "isotope": "63Cu", "quadrupole_coupling_size_MHz": 7.24, "highest_NQR_line_MHz": 3.71}, "Au1": {"Vzz_1e21_V_per_m2": -5.23, "asymmetry": 0.28, "Vzz_axis": "at 67° to its shortest bond (to Cu)", "isotope": "197Au", "quadrupole_coupling_size_MHz": 69.2, "highest_NQR_line_MHz": 35.0}, "Au2": {"Vzz_1e21_V_per_m2": 6.28, "asymmetry": 0.93, "Vzz_axis": "at 35° to its shortest bond (to Cu)", "isotope": "197Au", "quadrupole_coupling_size_MHz": 83.0, "highest_NQR_line_MHz": 47.1}, "Sb": {"Vzz_1e21_V_per_m2": -5.9, "asymmetry": 0.73, "isotope": "121Sb", "quadrupole_coupling_size_MHz": 77.5, "highest_NQR_line_MHz": 21.4}}}, "structure": {"cell": {"a": 4.175, "b": 7.151, "c": 6.569, "beta": 106.21}, "sites": [["Cu", "1a", 0, 0, 0], ["Cu", "2m", 0.3237, 0, 0.663], ["Cu", "2n", 0.323, 0.5, 0.6534], ["Au", "2j", 0.5, 0.2212, 0], ["Au", "4o", 0.1783, 0.2397, 0.3442], ["Sb", "1b", 0, 0.5, 0]], "relaxed_in": "r²SCAN", "starting_structure": "a calculated one from the Alexandria database"}, "ground_state": {"method": "r²SCAN", "program": "dft", "energy_above_hull_meV_per_atom": 72, "magnetic_order": "none"}, "notes_on_the_results": {"notes": ["By Löwdin's projections in the DFT code, Au1's d orbitals hold 9.74 electrons, and dxy + dx²−y² − (dxz + dyz)/2 − dz² is −0.01, with z along the axis of Vzz; Au2's d orbitals hold 9.75 electrons, and dxy + dx²−y² − (dxz + dyz)/2 − dz² is +0.01, with z along the axis of Vzz. These counts move charge from anions to cations, so they compare only between sites with like neighbours, and to about 0.03 electron. A positive imbalance makes Vzz more positive, but uneven p orbitals, which aren't counted, often outweigh it.", "The gradient at Au1 and Au2 is less sure than the known error says. Those of linear gold(I) were 11 to 38% too small, and those of square-planar gold(III) up to 1.9 mm/s off, most of all where the measured one is near zero.", "At Cu1, Cu2, Cu3 and Sb, a coarser mesh of k-points may change the gradient by up to a quarter, or by 0.04 × 10²¹ V/m² where it is small.", "Where the asymmetry is near 1, Vzz's sign and axis say little."]}, "run_times": {"this_property": ["r²SCAN single point with electric field gradients (12 atoms, 1,050 k-points): 50 s on 16 vCPUs (Intel Xeon).", "r²SCAN single point with electric field gradients on a coarser k-mesh as a check (12 atoms, 480 k-points): 97 s on 4 vCPUs (Intel Xeon).", "r²SCAN single point (12 atoms, 480 k-points): 14 s on 16 vCPUs (AMD EPYC).", "Together these used 24 vCPU-minutes."]}}